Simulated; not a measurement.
{"formula": "Ba2MnGaS5", "space_group": "Cmc2_1", "property": "a calculation that gave no result", "of": {"calculation": "magnetocrystalline anisotropy", "settings": {"functional": "r2SCAN", "self-consistent": false}}, "method": {"name": "magnetocrystalline anisotropy, for the crystal as relaxed in r²SCAN+rVV10", "program": "dft"}, "notes": ["The remaining notes are on the crystal's structure and ground state.", "r²SCAN+rVV10 can choose the wrong magnetic order, or give one to a crystal that really has none."], "caution": "The crystal's structure or ground state is in some doubt; see the notes after the results.", "structure": {"cell": {"a": 3.966, "b": 17.611, "c": 12.545}, "sites": [["Ba", "4a", 0, 0.1197, 0], ["Ba", "4a", 0, 0.138, 0.3769], ["Mn", "4a", 0, 0.2092, 0.663], ["Ga", "4a", 0, 0.4319, 0.2528], ["S", "4a", 0, 0.0663, 0.6488], ["S", "4a", 0, 0.2913, 0.0445], ["S", "4a", 0, 0.3105, 0.313], ["S", "4a", 0, 0.3389, 0.6836], ["S", "4a", 0, 0.497, 0.8986]], "relaxed_in": "r²SCAN+rVV10", "starting_structure": "a calculated one from the Alexandria database"}, "ground_state": {"method": "r²SCAN+rVV10", "program": "dft", "energy_above_hull_meV_per_atom": 78, "magnetic_order": "antiferromagnetic"}, "notes_on_the_results": {"notes": ["The anisotropy is not settled, since the spins' response to spin–orbit coupling comes out unstable in second variation. Self-consistent runs, which don't need that response, weren't made. An unstable response may be the method's fault, or the calculated collinear order may be no minimum.", "The remaining notes are on the crystal's structure and ground state.", "Calculated moments can open a gap as narrow as this crystal's in one that is really a metal, as r²SCAN's do in TaSe₂, though a real gap may also be wider."]}, "run_times": {"this_calculation": ["r²SCAN single point with force-theorem magnetic anisotropy, stopped by an error, 3 runs (18 atoms, 60 k-points, spin-polarised): 2.1 to 3.0 min each on 16 vCPUs (AMD EPYC), summing to 7.3 min.", "r²SCAN single point (18 atoms, 60 k-points, spin-polarised): 47 s on 16 vCPUs (AMD EPYC).", "pymatgen, Ewald sums of magnetic dipoles: 1 s on 4 vCPUs (AMD EPYC).", "Together these used 2.2 vCPU-hours."]}}